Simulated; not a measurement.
{"formula": "NbC", "space_group": "Fm-3m", "property": "relaxed structure and ground state", "method": {"name": "SCAN", "program": "VASP 6.6.1", "in_general": "The crystal is relaxed with density functional theory in VASP, a plane-wave PAW code, using SCAN, a meta-GGA functional, with spin. DFT starts from a learned potential's guess (PET-MAD or PET-OMat) where that lies near the starting structure, and from the starting structure too where the guess goes far. A few collinear magnetic orders are tried wherever a moment survives, and the relaxation keeps the starting symmetry unless such an order lowers it. All this is at 0 K, for perfectly ordered crystals, without zero-point energy, spin–orbit coupling, a Hubbard U or long-range dispersion forces. VASP gives the energies, forces and stresses, and our own optimiser moves the atoms and the cell, with the stress corrected for the finite cutoff."}, "structure": {"cell": {"a": 4.474}, "sites": [["Nb", "4a", 0, 0, 0], ["C", "4b", 0.5, 0.5, 0.5]], "relaxed_in": "SCAN", "starting_structure": "a measured one from the Crystallography Open Database", "before_relaxation": {"space_group": "Fm-3m", "cell": {"a": 4.469}, "sites": [["Nb", "4a", 0, 0, 0], ["C", "4b", 0.5, 0.5, 0.5]]}}, "values": {"volume_Å3_per_atom": 11.2, "density_g_per_cm3": 7.78, "formation_energy_eV_per_atom": -0.601, "band_gap_eV": 0.0, "magnetic_order": "none"}, "measured": ["Measured at an unlisted temperature: a = 4.469 Å (Wyckoff, Crystal Structures, volume 1, 1963; COD 9008682). The relaxed volume is 0.3% larger."], "notes_on_the_results": {"notes": ["Relaxed NbC: space group Fm-3m, 2 atoms in the primitive cell, 11.20 Å³ per atom, 7.78 g/cm³", "Neighbours: Nb has 6 C at 2.24 Å and 12 Nb at 3.16 Å [NbC₆ octahedron]. C has 6 Nb at 2.24 Å.", "Formation energy: −0.601 eV per atom, from bcc Nb (space group Im-3m) and graphite (space group P6_3/mmc).", "Magnetism: no moments. No lower state came from starting with parallel spins.", "Band gap (SCAN): none, so it is a metal. The density of states at the Fermi level, averaged over about 0.1 eV, is 0.35 per eV per atom."]}, "run_times": {"this_calculation": ["VASP, SCAN single point, 3 runs (2 atoms, light settings): from 20 s (12×12×12 k-mesh) to 72 s (12×12×12 k-mesh, spin-polarised) on 4 vCPUs (Intel Xeon), summing to 2.4 min.", "The learned potential PET-OMat, finite-difference Hessian to precondition DFT's relaxation, 2 runs (2 atoms): 9 to 10 s each on 4 vCPUs (AMD EPYC).", "VASP, SCAN relaxation, 2 runs (2 atoms, 3 steps): 56 s (2,000 k-points) and 88 s (17×17×17 k-mesh) on 4 vCPUs (Intel Xeon).", "VASP, SCAN single point with band energies (2 atoms, 2,000 k-points, bands at 177 k-points): 56 s on 4 vCPUs (Intel Xeon).", "Together these used 24 vCPU-minutes."]}}